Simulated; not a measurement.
{"subject": "Diffusion of one Ir adatom on Pt(111)", "series": ["Adatoms on Pt(111), in which the adatom changes", "Ir adatoms on metals' close-packed faces, in which the substrate's metal changes"], "substrate": "The cell has Pt₆₄ and one adatom, in 11.10 × 11.10 Å at 60°, and is 22.3 Å high. It was cut from the fcc crystal (a = 3.926 Å in r²SCAN+rVV10), with close-packed rows along x, and its lowest 32 atoms are held. The clean slab was relaxed in each semilocal method, also from one random shake, which found nothing lower by over 0.02 eV. No other reconstruction was tried, whatever the real face does.", "method": {"r²SCAN+rVV10": "Plane-wave PAW in the DFT code, with a cutoff of 570 eV (the middle of a smooth one), 3 × 3 k-points centred on Γ, Gaussian smearing of 0.15 eV extrapolated to zero, and a dipole correction. Spin is collinear, with a free moment. Each site and saddle is converged to 0.03 eV/Å on DFT's own forces, and each saddle's DFT curvature along its path is negative or nearly zero, unless a doubt says otherwise. Forces had an SCF tolerance of 1e-6 eV an atom, which is looser than the default. Each energy had the default, and the program's search for lower electronic states.", "PBEsol": "Converged in the same way at its own lattice constant (-0.2%), with a cutoff of 420 eV. Its points began at r²SCAN+rVV10's, and it had no search of its own for other sites or paths.", "RPBE": "Converged in the same way at its own lattice constant (+1.7%), with a cutoff of 420 eV. Its points began at r²SCAN+rVV10's, and it had no search of its own for other sites or paths.", "search": "The learned potential PET-MAD-S v1.6.0, corrected to this case's 20 r²SCAN+rVV10 points, proposed the structures. From 6 unlike places it found 2 sites and traced 2 paths between sites, and 4 exchanges with one surface atom, of which DFT followed the lowest if it came within about 0.6 eV of the hops. Every energy here is DFT's, but which sites a saddle joins, and the stability of each point in other directions, rest on that corrected potential.", "left_out": "The energies have no zero-point or thermal part, and no spin–orbit coupling. The cell is neutral, and the surface has no defects but those named."}, "known_errors": ["Against 87 measured barriers on flat faces, mostly of metals, r²SCAN+rVV10's median error is 26% (0.08 eV), more often too high than too low, which misses our mark of 20%. Between cases that share an adatom or a substrate and differ by over 0.1 eV, it has the right order in 169 of 186 pairs, with a mean error of 47% of the mean difference. The measurements have errors too, and those of different laboratories sometimes differ severalfold. On the 67 that all three have, the median errors are 25% in r²SCAN+rVV10, 26% in PBEsol and 19% in RPBE.", "Against 26 measured adsorption energies of metal atoms, nearly all on metals, r²SCAN+rVV10's median error is 26% (0.53 eV; always guessing the measured median gives 15%), and it binds too strongly in 21. That misses our mark of 10%.", "A harder search from other starts, begun on another potential, was made for 24 random cases of this sort. It changed none of 31 barriers by over 0.03 eV, and 2 more had a value in only one of the searches. Rearranged structures are only met by chance, and it met one over 0.1 eV below the usual search's lowest in 1 of those cases. In one its lowest site was 1.6 eV (20%) higher.", "In 15 random cases on flat metals, two more layers with a finer k-mesh and more vacuum changed barriers by a mean of 0.01 eV (2% of their mean size) and at most 0.03 eV, and adsorption energies by a mean of 0.04 eV (1% or less of their mean size) and at most 0.14 eV. In 1 case the larger cell gave no barrier. In one more the two cells' lowest sites were unlike structures, 2.8 eV apart.", "In 11 random cases on flat metals, a wider cell changed barriers by a mean of 0.01 eV (3% of their mean size) and at most 0.07 eV, and adsorption energies by a mean of 0.04 eV (1% of their mean size) and at most 0.11 eV. In one more the two cells' lowest sites were unlike structures, 1.1 eV apart."], "meanings": "An adsorption energy is from the clean slab and the free atom, and is negative where the atom binds. A barrier for hopping is the highest saddle on the lowest route that was found from the adatom's lowest site to a copy of it, less that site's energy. A structure counts as rearranged, and not as a site, if an atom of the slab has left its place, or if the adatom lies over 2 Å below where it would touch the slab from above (by covalent radii). In an exchange the adatom takes a surface atom's place, and that atom becomes the adatom. Its barrier also counts from the lowest site.", "doubts": ["Some of these results are doubtful; see the notes after them."], "energies_eV": {"barrier for hopping, in the easiest direction": {"r²SCAN+rVV10": 0.374, "PBEsol": 0.361, "RPBE": 0.362}, "barrier for exchange with a surface atom": {"r²SCAN+rVV10": 1.168, "PBEsol": 1.219, "RPBE": 0.934}, "adsorption energy": {"r²SCAN+rVV10": -5.038, "PBEsol": -5.581, "RPBE": -4.309}}, "agreement_between_methods": ["The barrier for hopping spans 0.013 eV among these 3 methods, or 4% of their mean size.", "The adsorption energy spans 1.272 eV among these 3 methods, or 26% of their mean size.", "Of the easiest hop and exchange, the easiest hop is lower in r²SCAN+rVV10, PBEsol and RPBE.", "They agree on the sign of each energy that more than one of them gives."], "rates_per_second": {"about": "At 25, 100, 250 and 400 °C, for crossing one copy of that saddle from the site that its barrier counts from, by transition-state theory with no tunnelling or recrossing. Every method takes r²SCAN+rVV10's prefactors, which treat the adatom alone, on a held slab, as a quantum harmonic oscillator. The prefactors haven't been checked against measurements, and an error of 0.1 eV in a barrier changes a rate 49-fold at 25 °C and 5.6-fold at 400 °C.", "hopping, in the easiest direction": {"prefactor": "3.1e12, 3.1e12, 3.1e12, 3.1e12 (from vibrations of 3.3, 3.3 and 4.4 THz at the site, and 3.5 and 4.4 THz across the saddle)", "r²SCAN+rVV10": "1.5e6, 2.7e7, 7.7e8, 4.9e9", "PBEsol": "2.4e6, 4.1e7, 1.0e9, 6.1e9", "RPBE": "2.4e6, 4.0e7, 1.0e9, 6.0e9", "fastest_over_slowest": "1.7, 1.5, 1.3, 1.3"}, "exchange with a surface atom": {"prefactor": "3.1e12, 3.1e12, 3.1e12, 3.1e12 (assumed to be that for hopping in the easiest direction, so these rates may be tenfold off or more)", "r²SCAN+rVV10": "5.6e-8, 5.2e-4, 1.7e1, 5.5e3", "PBEsol": "7.7e-9, 1.1e-4, 5.6e0, 2.3e3", "RPBE": "5.0e-4, 7.5e-1, 3.1e3, 3.1e5", "fastest_over_slowest": "6.6e4, 7.1e3, 5.6e2, 1.4e2"}}, "routes_in_r²SCAN+rVV10": {"barrier for hopping, in the easiest direction": "Routes of this height span the whole plane. On the corrected potential one of them has 2 moves, of 1.6 and 1.6 Å, and advances by (2.8, 0.0) Å.", "barrier for exchange with a surface atom": "On the corrected potential the Pt atom that is pushed out ends 2.7 Å from where the adatom was."}, "sites_and_saddles_in_r²SCAN+rVV10": {"lowest site": {"place": "an fcc hollow (above no atom of the second layer)", "nearest_neighbours_A": "3 Pt at 2.43", "height_over_the_clean_slab's_outermost_atom_A": 1.67, "most_displaced_atom_of_the_slab": "Pt, by 0.24 Å", "adatom's_Bader_charge_e": 0.13, "adatom's_Hirshfeld_moment_muB": 1.36, "cell's_moment_muB": 8.51, "change_in_the_work_function_eV": -0.5, "atoms_around_the_adatom_A": "Ir 0.00 0.00 0.00; Pt 1.59 -0.92 -1.60; Pt -1.59 -0.92 -1.60; Pt 0.00 1.83 -1.60; Pt 2.79 1.61 -1.67; Pt 0.00 -3.22 -1.67; Pt -2.79 1.61 -1.67"}, "saddle of the hop": {"energy_over_the_lowest_site_eV": 0.374, "place": "a bridge", "nearest_neighbours_A": "2 Pt at 2.43, 1 Pt at 2.70", "height_over_the_clean_slab's_outermost_atom_A": 1.75, "most_displaced_atom_of_the_slab": "Pt, by 0.24 Å", "adatom's_Bader_charge_e": 0.14, "adatom's_Hirshfeld_moment_muB": 1.6, "cell's_moment_muB": 6.83, "change_in_the_work_function_eV": -0.51, "adatom's_rough_share_of_the_motion_along_the_path": 0.78, "atoms_around_the_adatom_A": "Ir 0.00 0.00 0.00; Pt 0.97 1.31 -1.79; Pt -0.65 -1.50 -1.79; Pt -1.88 1.08 -1.61; Pt 2.17 -1.26 -1.66; Pt -0.55 3.57 -1.76; Pt -3.37 -1.31 -1.76; Pt -0.53 0.31 -3.98"}, "saddle of the exchange": {"energy_over_the_lowest_site_eV": 1.168, "nearest_neighbours_A": "1 Pt at 2.34, 2 Pt at 2.38", "height_over_the_clean_slab's_outermost_atom_A": 1.19, "most_displaced_atom_of_the_slab": "Pt, by 1.90 Å, with its neighbours 1 Ir at 2.34, 2 Pt at 2.51 Å", "adatom's_Bader_charge_e": 0.18, "adatom's_Hirshfeld_moment_muB": 0.65, "cell's_moment_muB": 4.0, "change_in_the_work_function_eV": -0.14, "adatom's_rough_share_of_the_motion_along_the_path": 0.67, "atoms_around_the_adatom_A": "Ir 0.00 0.00 0.00; Pt -2.00 -1.16 0.30; Pt 0.32 2.05 -1.17; Pt 1.93 -0.75 -1.16; Pt -2.44 1.85 -1.17; Pt 0.38 -3.04 -1.17; Pt -1.01 0.98 -3.37; Pt 0.34 -1.37 -3.37; Pt 3.11 1.80 -1.20; Pt 1.73 1.00 -3.41; Pt -3.91 -0.53 -1.20; Pt -2.41 -3.13 -1.20"}, "end of the exchange": {"nearest_neighbours_A": "1 Pt at 2.49, 3 Pt at 2.67, 2 Pt at 2.73, 2 Pt at 2.76, 2 Pt at 2.95", "height_over_the_clean_slab's_outermost_atom_A": -0.08, "most_displaced_atom_of_the_slab": "Pt, by 2.40 Å, with its neighbours 1 Ir at 2.49, 2 Pt at 2.56 Å", "place": "in the place of the atom that it pushed out", "adatom's_Bader_charge_e": 0.18, "adatom's_Hirshfeld_moment_muB": 0.0, "change_in_the_work_function_eV": -0.44, "atoms_around_the_adatom_A": "Ir 0.00 0.00 0.00; Pt -1.34 0.77 1.95; Pt 1.29 -2.34 0.09; Pt 2.67 0.06 0.09; Pt 1.32 -0.76 -2.20; Pt -0.06 1.63 -2.19; Pt -1.44 -0.76 -2.19; Pt 1.28 2.45 0.09; Pt -1.48 -2.33 0.09; Pt -2.95 0.00 0.11; Pt -1.48 2.55 0.11; Pt 2.72 1.64 -2.20; Pt -0.06 -3.18 -2.20; Pt -2.83 1.64 -2.18"}, "other site 1": {"energy_over_the_lowest_site_eV": 0.235, "place": "an hcp hollow (above an atom of the second layer)", "nearest_neighbours_A": "3 Pt at 2.46", "height_over_the_clean_slab's_outermost_atom_A": 1.75, "most_displaced_atom_of_the_slab": "Pt, by 0.18 Å", "adatom's_Bader_charge_e": 0.15, "adatom's_Hirshfeld_moment_muB": 1.86, "cell's_moment_muB": 11.52, "change_in_the_work_function_eV": -0.52, "atoms_around_the_adatom_A": "Ir 0.00 0.00 0.00; Pt 0.00 -1.77 -1.70; Pt -1.54 0.89 -1.70; Pt 1.54 0.89 -1.70; Pt -2.80 -1.62 -1.76; Pt 0.00 3.24 -1.76; Pt 2.80 -1.62 -1.76; Pt 0.00 0.00 -3.95"}}, "clean_surface": {"work_function_eV": {"r²SCAN+rVV10": 5.83, "PBEsol": 5.81, "RPBE": 5.55}, "top_layer's_d_band_centre_from_the_Fermi_level_eV": {"r²SCAN+rVV10": {"Pt": -2.36}}}, "free_atom": {"moment_muB": {"r²SCAN+rVV10": 3.0, "PBEsol": 3.0, "RPBE": 3.0}}, "notes_on_the_results": {"doubts": ["For the clean slab, the program warned in r²SCAN+rVV10 that it couldn't rule out a lower magnetic state.", "For the saddle of the exchange and end of the exchange, the program warned in r²SCAN+rVV10 that it couldn't confirm the electronic state as the lowest."]}, "run_times": ["r²SCAN+rVV10 relaxation of a bulk metal in the DFT code (1 atoms): 10 s on 8 vCPUs (AMD EPYC).", "r²SCAN+rVV10 relaxation of a clean slab (64 atoms): 1,161 s on 16 vCPUs (AMD EPYC).", "search for sites and paths on the learned potential PET-MAD-S v1.6.0 (65 atoms): 211 s on 8 vCPUs (AMD EPYC).", "r²SCAN+rVV10 single points that steer the search in the DFT code, 3 runs (65 atoms): 630 to 1,275 s each on 16 vCPUs (AMD EPYC 9755, Intel Xeon).", "search for sites and paths on the learned potential PET-MAD-S v1.6.0, corrected to the DFT points so far, 3 runs (65 atoms): 213 to 341 s each on 8 vCPUs (AMD EPYC).", "r²SCAN+rVV10 points that settle a minimum, and its search for lower states, in the DFT code, 3 runs (65 atoms): 952 to 1,972 s each on 16 vCPUs (AMD EPYC, Intel Xeon).", "r²SCAN+rVV10 points that settle a saddle, and its search for lower states, in the DFT code, 2 runs (65 atoms): 1,187 to 2,820 s each on 16 vCPUs (AMD EPYC, Intel Xeon).", "r²SCAN+rVV10 single point of a clean slab, with the search for lower states, in the DFT code (64 atoms): 1,027 s on 16 vCPUs (AMD EPYC).", "r²SCAN+rVV10 states of a free atom in the DFT code (1 atoms): 242 s on 8 vCPUs (AMD EPYC).", "r²SCAN+rVV10 single points for the adatom's vibrations in the DFT code, 2 runs (65 atoms): 1,208 to 1,346 s each on 16 vCPUs (AMD EPYC 9755).", "PBEsol relaxation of a bulk metal in the DFT code (1 atoms): 7 s on 8 vCPUs (AMD EPYC).", "PBEsol relaxation of a clean slab, 2 runs (64 atoms): 21 to 217 s each on 16 vCPUs (AMD EPYC).", "PBEsol single point of a clean slab, with the search for lower states, in the DFT code (64 atoms): 193 s on 16 vCPUs (AMD EPYC).", "PBEsol states of a free atom in the DFT code (1 atoms): 30 s on 8 vCPUs (AMD EPYC).", "PBEsol points that settle a minimum, and its search for lower states, in the DFT code, 2 runs (65 atoms): 494 to 1,190 s each on 16 vCPUs (AMD EPYC, Intel Xeon).", "PBEsol points that settle a saddle, and its search for lower states, in the DFT code, 2 runs (65 atoms): 685 to 747 s each on 16 vCPUs (Intel Xeon).", "RPBE relaxation of a bulk metal in the DFT code (1 atoms): 8 s on 8 vCPUs (AMD EPYC).", "RPBE relaxation of a clean slab, 2 runs (64 atoms): 15 to 217 s each on 16 vCPUs (AMD EPYC).", "RPBE single point of a clean slab, with the search for lower states, in the DFT code (64 atoms): 237 s on 16 vCPUs (AMD EPYC).", "RPBE states of a free atom in the DFT code (1 atoms): 49 s on 8 vCPUs (AMD EPYC).", "RPBE points that settle a minimum, and its search for lower states, in the DFT code, 2 runs (65 atoms): 353 to 1,161 s each on 16 vCPUs (Intel Xeon).", "RPBE points that settle a saddle, and its search for lower states, in the DFT code, 2 runs (65 atoms): 506 to 920 s each on 16 vCPUs (AMD EPYC)."]}